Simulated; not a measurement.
{"formula": "Y3As2P", "space_group": "P-3m1", "property": "surface energy and work function", "of": {"face": "(1 0 -1 0)", "termination": "Y (out of YAs), with As (out of YAs) at 1.18 Å and YP at 2.36 Å beneath it as cut"}, "method": {"name": "r²SCAN on a slab", "program": "dft", "known_error": "In our r²SCAN tests, work functions were 0.2 eV too low on average and up to 0.7 (37 faces of 16 crystals), and five elements' mean surface energies within 21% of measurement; compounds' are untested."}, "notes": ["The surface stress is rough: in our test on one face of a metal, it went from 0.8 to 1.9 N/m with the mesh and the thickness.", "The cut isn't flat, but goes round some atoms.", "The cut breaks 9.8 Y–As (2.90 to 2.91 Å) and 9.8 Y–P (2.86 Å) bonds per nm², for the two new faces together.", "The slab is bare and stoichiometric. A learned potential (PET-OMat) chose its cut and starting positions, from which r²SCAN relaxed it. A reconstruction may have been missed, and no other thickness was tried."], "structure": {"cell": {"a": 4.084, "c": 10.012}, "sites": [["Y", "1a", 0, 0, 0], ["Y", "2d", "1/3", "2/3", 0.3384], ["As", "2d", "1/3", "2/3", 0.8311], ["P", "1b", 0, 0, 0.5]], "relaxed_in": "r²SCAN", "starting_structure": "a calculated one from the Open Quantum Materials Database", "slab": {"atoms": 24, "thickness_A": 14.1, "surface_cell": {"a": 4.08, "b": 10.01, "gamma": 90.0}}}, "values": {"surface_energy_J_per_m2": 1.63, "work_function_eV": 2.33, "tensile_surface_stress_averaged_over_directions_N_per_m": -0.6, "outer_atoms_move_out_from_slab_middle_A": {"Y": -0.49}}, "ground_state": {"method": "r²SCAN", "program": "dft", "energy_above_hull_meV_per_atom": 3, "magnetic_order": "none"}, "notes_on_the_results": {"notes": ["The slab has a gap of 0.17 eV, at whose middle the Fermi level is taken."]}, "run_times": {"this_property": ["The learned potential PET-OMat, first guess at the structure, which DFT may not use (6 atoms): 9 s on 4 vCPUs (AMD EPYC).", "The learned potential PET-OMat, screening and relaxations of candidate slabs, 3 runs (at most 112 atoms): from 34 s (1 face) to 2.1 min (14 faces) on 16 vCPUs (AMD EPYC), summing to 3.3 min.", "r²SCAN relaxation in a fixed cell, 3 runs (cell with vacuum): from 28 s (30 atoms, 27 k-points, 5 steps) to 33 s (24 atoms, 36 k-points, 6 steps) on 16 vCPUs (AMD EPYC), summing to 91 s.", "r²SCAN single point, 4 runs: from 20 s (12 atoms, 784 k-points) to 39 s (24 atoms, 112 k-points, cell with vacuum) on 16 vCPUs (AMD EPYC), summing to 2.1 min.", "r²SCAN single point, 2 runs (6 atoms): 78 s (1,610 k-points) and 83 s (1,596 k-points) on 4 vCPUs (AMD EPYC).", "r²SCAN single point with band energies (24 atoms, 84 k-points, bands at 21 k-points, cell with vacuum): 54 s on 16 vCPUs (AMD EPYC).", "Together these used 2.3 vCPU-hours.", "These runs were for 3 cuts of its faces together."]}}